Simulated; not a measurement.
{"formula": "Cs2KLuI6", "space_group": "Fm-3m", "property": "relaxed structure and formation energy", "method": {"name": "r²SCAN+rVV10", "program": "our DFT code"}, "notes": ["A learned potential took the relaxation's first steps, and DFT finished it. No distortion of lower symmetry was looked for, except any that an order of spins or orbitals brings, so the crystal may be unstable against one.", "The values with spin–orbit coupling rest on a further run, with no atom moved. All the others leave it out. In our tests on six compounds, our DFT code and VASP differed by 0.01 eV per atom on average in the coupling's effect on the formation energy.", "The hull is built from a list of measured and predicted phases of these elements, in the same method. Most of those were relaxed by a learned potential and then loosely by DFT, which in a few left the potential's cell as it was.", "The formation energy is relative to bcc Cs, bcc K, hcp Lu (ferromagnetic in r²SCAN+rVV10, unlike the real metal; the moments lower that metal by about 25 meV per Lu atom) and solid I₂.", "Our list of phases has no other structure of this formula, so none was compared.", "The gap of a halide in r²SCAN+rVV10 is typically 25 to 35% too narrow, by our tests.", "With spin–orbit coupling a gap in r²SCAN+rVV10 is usually too narrow, so it needn't be nearer the real one than the gap without."], "structure": {"cell": {"a": 12.41}, "sites": [["Cs", "8c", 0.25, 0.25, 0.25], ["K", "4a", 0, 0, 0], ["Lu", "4b", 0.5, 0.5, 0.5], ["I", "24e", 0.263, 0, 0]], "relaxed_in": "r²SCAN+rVV10", "before_relaxation": {"source": "a guess, made by putting other elements into another crystal's structure, and relaxing or resizing it with learned potentials", "space_group": "Fm-3m", "cell": {"a": 12.547}, "sites": [["Cs", "8c", 0.25, 0.25, 0.25], ["K", "4a", 0, 0, 0], ["Lu", "4b", 0.5, 0.5, 0.5], ["I", "24e", 0.264, 0, 0]]}}, "values": {"formation_energy_eV_per_atom": -1.666, "energy_above_hull_meV_per_atom": 39, "cohesive_energy_eV_per_atom": 3.25, "band_gap_eV": 3.92, "gap_is_direct": true, "least_direct_gap_eV": 3.92, "density_g_per_cm3": 4.31, "volume_Å3_per_atom": 47.78, "magnetic_order": "none", "formation_energy_with_spin_orbit_eV_per_atom": -1.65, "band_gap_with_spin_orbit_eV": 3.67, "least_direct_gap_with_spin_orbit_eV": 3.67, "dimensions_of_bonding": 3, "is_polar": false, "nearest_neighbours_Å": {"Lu–I": 2.94, "K–I": 3.26, "Cs–I": 4.39}, "neighbours": {"Cs": "12 I at 4.39 Å [CsI₁₂ cuboctahedron]", "K": "6 I at 3.26 Å [KI₆ octahedron]", "Lu": "6 I at 2.94 Å [LuI₆ octahedron]", "I": "1 Lu at 2.94 Å, 1 K at 3.26 Å and 4 Cs at 4.39 Å"}, "lowest_mixture_of_other_formulas": [{"formula": "Cs3Lu2I9", "space_group": "P6_3/mmc", "share_of_atoms": 0.467, "formation_energy_eV_per_atom": -1.687, "structure_is_by_analogy": true}, {"formula": "Cs3LuI6", "space_group": "P4_2/m", "share_of_atoms": 0.333, "formation_energy_eV_per_atom": -1.738, "structure_is_by_analogy": true}, {"formula": "KI", "space_group": "Fm-3m", "share_of_atoms": 0.2, "formation_energy_eV_per_atom": -1.693, "structure_is_from": "the Materials Project"}], "energy_above_that_mixture_meV_per_atom": 39}, "notes_on_the_results": {"notes": ["The relaxed crystal is itself among the listed phases, one built by analogy with a form of Cs₂KYI₆.", "No moments survive from a start with parallel spins.", "The band gap is direct, at Γ."], "on_the_method": {"known_error": "On compounds with a large volume per atom in our tests, it missed measured formation enthalpies by 0.06 eV per atom and volumes by 1.7% on average. Its competing phases and elements may have used any of our builds. Put on one zero, their energies agreed within 0.13 meV per atom in nine of ten, but about one magnetic run in fifty ended in another state."}}, "run_times": {"relaxation_and_ground_state": ["The learned potential PET-MAD, first guess at the structure, which DFT may not use (10 atoms): 7 s on 4 vCPUs (AMD EPYC).", "Our DFT code, r²SCAN+rVV10 single point, 2 runs (10 atoms): 8 s (16 k-points) and 18 s (3×3×3 k-mesh, spin-polarised) on 4 vCPUs (Intel Xeon).", "Our DFT code, r²SCAN+rVV10 relaxation (10 atoms, 3×3×3 k-mesh, 5 steps): 18 s on 4 vCPUs (Intel Xeon).", "Our DFT code, r²SCAN+rVV10 relaxation (10 atoms, 5×5×5 k-mesh, 2 steps): 7 s on 16 vCPUs (Intel Xeon).", "Our DFT code, r²SCAN+rVV10 single point with band energies, 2 runs (10 atoms, 3×3×3 k-mesh): 7 s (bands at 2 k-points) and 21 s (bands at 22 k-points) on 4 vCPUs (Intel Xeon).", "Our DFT code, r²SCAN+rVV10+SOC single point with band energies, 2 runs (10 atoms, 16 k-points): 10 s (with a search for the band edges over many further k-points) and 15 s (bands at 6 k-points) on 16 vCPUs.", "Together these used 14 vCPU-minutes."]}}